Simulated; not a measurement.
{"formula": "KNaNdTaO5", "space_group": "P4/nmm", "property": "point defect", "of": {"defect": "Ba on K's site"}, "method": {"name": "DD-RSH-CAM supercell at one k-point, with the atoms held where r²SCAN left them after a search in PBEsol, and corrected for its size", "program": "VASP 6.6.1, with our DFT code for the band gap and the permittivities, and pydefect 0.10.1 for the correction", "known_error": "Seventeen donors' levels were 0.19 eV from measured ones on average, but the six deeper than 0.1 eV were 0.4 off and the worst 1.7."}, "notes": ["Charges from +1 to −1 were calculated, in a supercell of 72 atoms whose images lie 11.5 Å apart. There, at one mean-value k-point, away from Γ, VASP relaxed eleven defect structures with PBEsol, and then, with r²SCAN, the best at each charge that the defect held. A relaxation stops, often at its first step in the second functional, once it is predicted to gain under 4 meV more in the first or 8 meV in the second, and that gain is counted. One that runs out of steps may have up to 50 meV left. The size correction (after Kumagai and Oba) uses a static permittivity of 11.9 to 12.9 by axis.", "Only the nearest neighbours are listed, so longer bonds may be left out.", "The remaining notes are on the crystal's structure and ground state.", "Nd is calculated as trivalent, with its 4f electrons held in the core, so their moment and levels are left out. Its PAW file is pslibrary's, regenerated with an added f projector that was set by agreement with VASP.", "The gap in r²SCAN is usually too narrow, but the 4f levels that are left out, above all Pr's and Tb's, can really lie inside a wide gap, and make the real one narrower still.", "The ground state's values with spin–orbit coupling are our DFT code's without it, plus the changes that VASP finds in r²SCAN, since our DFT code can't add it with our PAW files that hold 4f electrons in the core."], "caution": "Some of these results are doubtful; see the notes after them.", "values": {"host_band_gap_eV": 6.81, "stable_charges": [1, 0], "further_charges_may_be_stable": true, "transition_levels": [{"charges": "+1/0", "above_valence_band_eV": 6.05, "below_conduction_band_eV": 0.76}]}, "structure": {"origin_choice": 2, "cell": {"a": 5.742, "c": 8.246}, "sites": [["K", "2a", 0.75, 0.25, 0], ["Na", "2c", 0.25, 0.25, 0.2409], ["Nd", "2b", 0.75, 0.25, 0.5], ["Ta", "2c", 0.25, 0.25, 0.7431], ["O", "2c", 0.25, 0.25, 0.9664], ["O", "8j", 0.0201, 0.0201, 0.6726]], "relaxed_in": "r²SCAN", "starting_structure": "a calculated one from the Materials Project"}, "ground_state": {"method": "r²SCAN", "program": "our DFT code", "energy_above_hull_meV_per_atom": 0, "magnetic_order_without_4f_moments": "none"}, "notes_on_the_results": {"notes": ["VASP then ran DD-RSH-CAM on two of the defect's structures and on the perfect cell, with the atoms held. Those are the states that were stable in r²SCAN or might become so, and the hybrid hasn't tested any other charge. The valence-band top is the perfect cell's highest level, moved by r²SCAN's step from its k-point to the true top, and the gap of 6.8 eV is DD-RSH-CAM's by our DFT code. These values leave out spin–orbit coupling, which hardly changes the ground state's gap. The 4f electrons of Nd are held in the core, so any band edge, level or trapping that they would bring is left out. DD-RSH-CAM's share of exact exchange falls from 100% at short range to 31% at long range, which is the inverse of the crystal's electronic permittivity, and is half way between at 0.4 Å. Where a band edge is made of d levels whose shell isn't full, DD-RSH-CAM's gap can be far too wide: by 1 to 3 eV in the monoxides from MnO to NiO (Liu et al., 2020, J. Phys.: Condens. Matter 32, 015502). In our tests it is 0.7 eV too wide in TiO₂, whose shell is empty, and in LiCoO₂, whose cobalt has no moment, it is 6.5 eV where HSE06 gives 4.2.", "As the Fermi level rises through the gap, the defect's charge goes from +1 to 0. (+1/0) lies 6.05 eV above the valence-band top and 0.76 eV below the conduction-band bottom. No negative state was found to be stable in the gap (but no starting structure put a second electron into the first one's distortion).", "Counting from the valence-band top, the study from r²SCAN's energies, in HSE06's gap of 5.0 eV, has (+1/0) at 4.24 eV. That puts (+1/0) 0.74 eV below HSE06's conduction-band bottom. That study's energy at a charge of 0 isn't plain r²SCAN's, whose self-interaction tends to spread a carrier. The trapped electron's energy is taken from its orbital, as calculated in the same structure without that carrier. Not all of that study's levels are settled.", "At a charge of +1, it has 12 O at 2.76 to 3.58 Å and 4 Na at 3.43 to 3.66 Å, where K had 12 O at 2.88 to 3.38 Å and 4 Na at 3.49 Å. At a charge of 0, with one unpaired electron and 38% of the atoms' spin on one Ta, it has 8 O at 2.68 to 3.09 Å and 3 Na at 3.41 to 3.60 Å, where K had 12 O at 2.88 to 3.38 Å and 4 Na at 3.49 Å (of which 1 Na is now 3.76 Å away and 4 O are now 3.63 to 3.68 Å away), and lies 0.3 Å off the site.", "With self-interaction taken out, the study in r²SCAN traps an electron 0.74 eV from the conduction-band bottom, at a charge of 0. Methods can differ by half an eV or more on such a carrier, even on one structure.", "At a charge of −1 the extra electrons spread widely from each of the search's usual starting structures that settled in PBEsol, whose conduction band lies too low. So four distorted starting structures were relaxed again at a k-point where that band lies 0.46 eV higher. None gave a settled structure with those electrons localised in the gap. A DX centre isn't ruled out."]}, "run_times": {"this_property": ["Our DFT code, r²SCAN DFPT permittivity and Born charges with their ground state (18 atoms, 36 k-points): 67 s on 16 vCPUs (AMD EPYC).", "Our DFT code, RPA@r²SCAN dielectric matrix at one q-point with its ground state (18 atoms, 2 k-points, 1,134 empty bands, 150 eV screening cutoff): 23 s on 16 vCPUs (Intel Xeon).", "Our DFT code, DD-RSH-CAM single point (18 atoms, 32 k-points): 36 s on 16 vCPUs (Intel Xeon).", "Our DFT code, r²SCAN single point (18 atoms, 36 k-points): 5 s on 4 vCPUs (AMD EPYC).", "Our DFT code, HSE06 single point (18 atoms, 32 k-points): 19 s on 16 vCPUs (AMD EPYC).", "Our DFT code, r²SCAN single point with band energies (18 atoms, 64 k-points, bands at 4 k-points): 15 s on 4 vCPUs (Intel Xeon).", "Our DFT code, r²SCAN DFPT Γ-point phonons, permittivity and Born charges with their ground state (18 atoms, 36 k-points): 2.6 min on 16 vCPUs (AMD EPYC).", "pydefect, finite-size charge corrections, 19 runs: 2 to 4 s each on 4 vCPUs, summing to 49 s.", "Its runs, timed or not, include those on the perfect crystal, and the semilocal search for the defect's structures."]}}